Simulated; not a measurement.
{"formula": "Fe3Sn2", "space_group": "R-3m", "property": "a calculation that gave no result", "of": "relaxed structure and ground state", "method": {"name": "OFR2", "program": "VASP 6.6.1", "in_general": "The crystal is relaxed with density functional theory in VASP, a plane-wave PAW code, using OFR2, a meta-GGA functional that takes the density's Laplacian in place of the orbitals' kinetic energy, with spin. DFT starts from a learned potential's guess (PET-MAD or PET-OMat) where that lies near the starting structure, and from the starting structure too where the guess goes far. A few collinear magnetic orders are tried wherever a moment survives, and the relaxation keeps the starting symmetry unless such an order lowers it. All this is at 0 K, for perfectly ordered crystals, without zero-point energy, spin–orbit coupling, a Hubbard U or long-range dispersion forces. VASP gives the energies, forces and stresses, and our own optimiser moves the atoms and the cell, with the stress corrected for the finite cutoff. In our tests 14 of 17 magnets with up to four atoms gave a result, for 4 to 38 core-hours each, and most larger ones hadn't after three hours on 16 CPUs. Its stress missed its energy's slope by enough to move the volumes of elemental H, Mn and Fe by 4 to 5%, and its forces on Zr were noisy by up to 0.08 eV/Å. Two elements that it doesn't take here converged in it to energies that seem too low by over 0.1 eV per atom, and a compound could do the same."}, "notes": ["Its times may leave out other runs that it had begun."], "structure": {"relaxed_in": null, "starting_structure": "a calculated one from the Materials Project", "before_relaxation": {"space_group": "R-3m", "cell": {"a": 5.327, "c": 20.003}, "sites": [["Fe", "18h", 0.1595, 0.8405, 0.4469], ["Sn", "6c", 0, 0, 0.1046], ["Sn", "6c", 0, 0, 0.3303]]}}, "notes_on_the_results": {"notes": ["The electrons did not reach self-consistency."]}, "run_times": {"this_calculation": ["VASP, OFR2 single point (10 atoms, 36 k-points, spin-polarised, light settings): 9.9 min on 4 vCPUs (AMD EPYC).", "The learned potential PET-OMat, finite-difference Hessian to precondition DFT's relaxation (10 atoms): 11 s on 4 vCPUs (AMD EPYC).", "VASP, OFR2 relaxation, with its SCF unconverged, 2 runs (10 atoms, 196 k-points, spin-polarised): 85 min to 2.9 h each on 16 vCPUs.", "VASP, check of an input that wasn't run, unfinished: 2 s on 16 vCPUs (AMD EPYC).", "Together these used 69 vCPU-hours."]}}